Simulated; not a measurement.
{"subject": "Diffusion of one Pt adatom at a B step (with a triangular microfacet) of Os(0001)", "series": ["Adatoms at a B step (with a triangular microfacet) of Os(0001), in which the adatom changes", "Pt adatoms at a B step (with a triangular microfacet) of metals' close-packed faces, in which the substrate's metal changes"], "substrate": "The cell has Os₁₀₈ and one adatom, in 8.19 × 19.40 Å at 90°, and is 24.8 Å high. It was cut from the hcp crystal (a = 2.731 Å in r²SCAN+rVV10, and r²SCAN+rVV10's c/a of 1.578), with close-packed rows along x, and its lowest 54 atoms are held. The slab is the vicinal (1 0 -1 8) face, whose straight steps have no kinks and lie only four or five rows apart. The clean slab was relaxed in each semilocal method, also from one random shake, which found nothing lower by over 0.02 eV. No other reconstruction was tried, whatever the real face does.", "method": {"r²SCAN+rVV10": "Plane-wave PAW in the DFT code, with a cutoff of 570 eV (the middle of a smooth one), 4 × 2 k-points shifted off Γ, Gaussian smearing of 0.15 eV extrapolated to zero, and a dipole correction. Sites and saddles were run without spin, unless a test of each found a lower magnetic state. Each site and saddle is converged to 0.03 eV/Å on DFT's own forces, and each saddle's DFT curvature along its path is negative or nearly zero, unless a doubt says otherwise. Forces had an SCF tolerance of 1e-6 eV an atom, which is looser than the default. Each energy had the default, and the program's search for lower electronic states.", "PBEsol": "Converged in the same way at its own lattice constant (-0.1%), with a cutoff of 420 eV. Its points began at r²SCAN+rVV10's, and it had no search of its own for other sites or paths.", "RPBE": "Converged in the same way at its own lattice constant (+1.2%), with a cutoff of 420 eV. Its points began at r²SCAN+rVV10's, and it had no search of its own for other sites or paths.", "search": "The learned potential PET-MAD-S v1.6.0, corrected to this case's 37 r²SCAN+rVV10 points, proposed the structures. From 19 unlike places it found 12 sites and traced 4 paths between sites, and 3 exchanges with one surface atom, of which DFT followed the lowest if it came within about 0.6 eV of the hops. Every energy here is DFT's, but which sites a saddle joins, and the stability of each point in other directions, rest on that corrected potential. An exchange that DFT didn't follow can still end far below the adatom's lowest site.", "left_out": "The energies have no zero-point or thermal part, and no spin–orbit coupling. The cell is neutral, and the surface has no defects but those named."}, "known_errors": ["Against 5 measured barriers along steps, r²SCAN+rVV10's median error is 35% (0.27 eV), and against 10 measured Ehrlich–Schwoebel barriers it is 0.15 eV (120% of their mean size), with 0.68 eV the worst. PBEsol's are 39% and 136%, and RPBE's 30% and 98%. Always guessing the median measured value would err by 18% and 0.05 eV (44%), so both miss our marks. It was noticed afterwards that one measured descent probably counts from a trap at the step's brink. Counted so, r²SCAN+rVV10's median error falls to 0.10 eV (85%), which still misses. Real steps have kinks, at which descent can be easier. On flat faces, mostly of metals, r²SCAN+rVV10's barriers have a median error of 26% against 87 measurements, which misses our mark of 20%.", "Against 26 measured adsorption energies of metal atoms, nearly all on metals, r²SCAN+rVV10's median error is 26% (0.53 eV; always guessing the measured median gives 15%), and it binds too strongly in 21. That misses our mark of 10%.", "A harder search from other starts, begun on another potential, was made for 7 random cases of this sort (1 slower one had not ended, and may do worse). It changed none of 27 barriers by over 0.03 eV, and 1 more had a value in only one of the searches. Rearranged structures are only met by chance, and it met one over 0.1 eV below the usual search's lowest in none of those cases.", "In 4 random cases at steps, one more layer with a finer k-mesh and more vacuum changed barriers by a mean of 0.02 eV (4% of their mean size) and at most 0.05 eV, and adsorption energies by a mean of 0.01 eV (1% or less of their mean size) and at most 0.01 eV. It changed one case's Ehrlich–Schwoebel barriers by more, from +0.09 to -0.06 eV by a hop, and from -0.07 to -0.16 by exchange. Wider terraces weren't tried. "], "meanings": "An adsorption energy is from the clean slab and the free atom, and is negative where the atom binds. The terrace's hop runs along the step, between the first and second rows behind the edge's own. A barrier for descending counts from the lowest site at the brink, or from the terrace's if the brink has none. An Ehrlich–Schwoebel barrier is the descent's saddle less that of the terrace's hop. In an exchange the adatom takes the place of an atom of the edge, and pushes it out to the step's foot. Exchange on the terrace and along the foot isn't covered, though on some (100) faces it is the terrace's easier move.", "energies_eV": {"barrier for hopping on the terrace": {"r²SCAN+rVV10": 0.41, "PBEsol": 0.391, "RPBE": 0.346}, "barrier for hopping along the step's foot": {"r²SCAN+rVV10": 0.747, "PBEsol": 0.788, "RPBE": 0.653}, "barrier for descending by a hop": {"r²SCAN+rVV10": 0.272, "PBEsol": 0.316, "RPBE": 0.299}, "energy at the step's foot, from the terrace": {"r²SCAN+rVV10": -0.763, "RPBE": -0.57}, "adsorption energy at the step's foot": {"r²SCAN+rVV10": -6.498, "PBEsol": -6.806, "RPBE": -5.359}}, "agreement_between_methods": ["The barrier for hopping along the step's foot spans 0.135 eV among these 3 methods, or 19% of their mean size.", "The adsorption energy at the step's foot spans 1.447 eV among these 3 methods, or 23% of their mean size.", "They agree on the sign of each energy that more than one of them gives."], "rates_per_second": {"about": "At 25, 100, 250 and 400 °C, for crossing one copy of that saddle from the site that its barrier counts from, by transition-state theory with no tunnelling or recrossing. Every method takes r²SCAN+rVV10's prefactors, which treat the adatom alone, on a held slab, as a quantum harmonic oscillator. The prefactors haven't been checked against measurements, and an error of 0.1 eV in a barrier changes a rate 49-fold at 25 °C and 5.6-fold at 400 °C.", "hopping on the terrace": {"prefactor": "2.1e12, 2.1e12, 2.1e12, 2.1e12 (from vibrations of 2.2, 2.3 and 4.5 THz at the site, and 2.4 and 4.6 THz across the saddle)", "r²SCAN+rVV10": "2.4e5, 6.0e6, 2.3e8, 1.8e9", "PBEsol": "5.1e5, 1.1e7, 3.5e8, 2.4e9", "RPBE": "2.9e6, 4.4e7, 9.6e8, 5.3e9", "fastest_over_slowest": "12, 7.3, 4.1, 3"}, "hopping along the step's foot": {"prefactor": "7.8e11, 7.8e11, 7.8e11, 7.8e11 (from vibrations of 1.0, 2.4 and 4.4 THz at the site, and 3.7 and 3.8 THz across the saddle)", "r²SCAN+rVV10": "1.8e-1, 6.3e1, 5.0e4, 2.0e6", "PBEsol": "3.7e-2, 1.8e1, 2.0e4, 9.8e5", "RPBE": "7.1e0, 1.2e3, 4.0e5, 1.0e7", "fastest_over_slowest": "1.9e2, 67, 20, 10"}, "descending by a hop": {"prefactor": "1.1e12, 1.1e12, 1.1e12, 1.1e12 (from vibrations of 1.3, 2.3 and 4.8 THz at the site, and 2.8 and 4.8 THz across the saddle)", "r²SCAN+rVV10": "2.7e7, 2.3e8, 2.6e9, 9.9e9", "PBEsol": "4.9e6, 5.8e7, 9.7e8, 4.6e9", "RPBE": "9.5e6, 9.8e7, 1.4e9, 6.2e9", "fastest_over_slowest": "5.5, 3.9, 2.7, 2.1"}}, "sites_and_saddles_in_r²SCAN+rVV10": {"terrace site": {"nearest_neighbours_A": "3 Os at 2.54", "distance_beyond_the_edge's_row_A": -3.8, "height_over_the_edge's_row_A": 1.98, "most_displaced_atom_of_the_slab": "Os, by 0.11 Å", "adatom's_Bader_charge_e": -0.35, "adatom's_Hirshfeld_moment_muB": 0.0, "change_in_the_work_function_eV": -0.21, "atoms_around_the_adatom_A": "Pt 0.00 0.00 0.00; Os 0.00 2.05 -1.50; Os -1.43 -0.40 -2.06; Os 1.43 -0.40 -2.06; Os -2.75 1.98 -1.57; Os 2.75 1.98 -1.57; Os 0.00 -2.68 -2.61; Os 0.00 0.89 -3.93"}, "saddle on the terrace": {"energy_over_the_terrace_site_eV": 0.41, "nearest_neighbours_A": "1 Os at 2.49, 1 Os at 2.50, 1 Os at 2.97", "distance_beyond_the_edge's_row_A": -3.32, "height_over_the_edge's_row_A": 2.07, "most_displaced_atom_of_the_slab": "Os, by 0.08 Å", "adatom's_Bader_charge_e": -0.35, "adatom's_Hirshfeld_moment_muB": 0.0, "change_in_the_work_function_eV": -0.2, "adatom's_rough_share_of_the_motion_along_the_path": 0.96, "atoms_around_the_adatom_A": "Pt 0.00 0.00 0.00; Os -0.58 -0.84 -2.27; Os 0.86 1.59 -1.73; Os -1.88 1.50 -1.74; Os 2.19 -0.81 -2.27; Os -0.54 3.73 -1.28; Os -3.28 -0.81 -2.29"}, "site at the brink": {"energy_over_the_terrace_site_eV": -0.064, "nearest_neighbours_A": "2 Os at 2.52, 1 Os at 2.70", "distance_beyond_the_edge's_row_A": -0.43, "height_over_the_edge's_row_A": 2.06, "most_displaced_atom_of_the_slab": "Os, by 0.07 Å", "adatom's_Bader_charge_e": -0.38, "adatom's_Hirshfeld_moment_muB": 0.0, "change_in_the_work_function_eV": -0.19, "atoms_around_the_adatom_A": "Pt 0.00 0.00 0.00; Os 1.43 0.86 -1.89; Os -1.43 0.86 -1.89; Os 0.00 -1.30 -2.37; Os -2.75 -1.31 -2.41; Os 2.75 -1.31 -2.41"}, "saddle of the descent by a hop": {"energy_over_the_terrace_site_eV": 0.207, "nearest_neighbours_A": "2 Os at 2.44", "distance_beyond_the_edge's_row_A": 1.55, "height_over_the_edge's_row_A": 1.27, "most_displaced_atom_of_the_slab": "Os, by 0.12 Å", "adatom's_Bader_charge_e": -0.39, "adatom's_Hirshfeld_moment_muB": 0.0, "change_in_the_work_function_eV": -0.05, "adatom's_rough_share_of_the_motion_along_the_path": 0.99, "atoms_around_the_adatom_A": "Pt 0.00 0.00 0.00; Os -1.47 -1.18 -1.54; Os 1.47 -1.18 -1.54; Os 0.00 0.18 -3.34; Os 0.00 -3.42 -2.07; Os 1.37 2.46 -2.92; Os -1.37 2.46 -2.92"}, "site at the step's foot": {"energy_over_the_terrace_site_eV": -0.763, "nearest_neighbours_A": "1 Os at 2.57, 2 Os at 2.71, 2 Os at 2.74", "distance_beyond_the_edge's_row_A": 2.38, "height_over_the_edge's_row_A": 0.08, "most_displaced_atom_of_the_slab": "Os, by 0.06 Å", "adatom's_Bader_charge_e": -0.39, "adatom's_Hirshfeld_moment_muB": 0.0, "change_in_the_work_function_eV": -0.02, "atoms_around_the_adatom_A": "Pt 0.00 0.00 0.00; Os 0.00 -0.92 -2.40; Os 1.37 -2.26 -0.60; Os -1.37 -2.26 -0.60; Os 1.37 1.38 -1.93; Os -1.37 1.38 -1.93; Os 2.75 -0.89 -2.37; Os -2.75 -0.89 -2.37; Os 0.00 3.73 -1.44"}, "saddle along the step's foot": {"energy_over_the_terrace_site_eV": -0.016, "nearest_neighbours_A": "2 Os at 2.50, 2 Os at 2.94", "distance_beyond_the_edge's_row_A": 2.44, "height_over_the_edge's_row_A": 0.17, "most_displaced_atom_of_the_slab": "Os, by 0.07 Å", "adatom's_Bader_charge_e": -0.33, "adatom's_Hirshfeld_moment_muB": 0.0, "change_in_the_work_function_eV": -0.04, "adatom's_rough_share_of_the_motion_along_the_path": 0.96, "atoms_around_the_adatom_A": "Pt 0.00 0.00 0.00; Os 0.00 1.37 -2.09; Os 0.00 -2.40 -0.69; Os 1.38 -0.93 -2.43; Os -1.38 -0.93 -2.43; Os 2.73 1.35 -2.05; Os -2.73 1.35 -2.05; Os 2.74 -2.36 -0.69; Os -2.74 -2.36 -0.69"}}, "clean_surface": {"work_function_eV": {"r²SCAN+rVV10": 5.12, "PBEsol": 5.12, "RPBE": 4.86}}, "free_atom": {"moment_muB": {"r²SCAN+rVV10": 2.0, "PBEsol": 2.0, "RPBE": 2.0}, "has_fractional_occupations_in": ["PBEsol"]}, "run_times": ["r²SCAN+rVV10 relaxation of a bulk metal in the DFT code (2 atoms): 18 s on 8 vCPUs (AMD EPYC).", "r²SCAN+rVV10 relaxation of a clean slab (108 atoms): 79 s on one H100.", "search for sites and paths on the learned potential PET-MAD-S v1.6.0 (109 atoms): 975 s on 8 vCPUs (AMD EPYC).", "r²SCAN+rVV10 single points that steer the search in the DFT code, 7 runs (109 atoms): 18 to 39 s each on one H100.", "search for sites and paths on the learned potential PET-MAD-S v1.6.0, corrected to the DFT points so far (109 atoms): 457 s on 16 vCPUs (Intel Xeon).", "search for sites and paths on the learned potential PET-MAD-S v1.6.0, corrected to the DFT points so far, 3 runs (109 atoms): 210 to 541 s each on 8 vCPUs (AMD EPYC, Intel Xeon).", "r²SCAN+rVV10 points that settle a minimum, and its search for lower states, in the DFT code, 4 runs (109 atoms): 94 to 128 s each on one H100.", "r²SCAN+rVV10 points that settle a saddle, and its search for lower states, in the DFT code, 3 runs (109 atoms): 88 to 115 s each on one H100.", "r²SCAN+rVV10 single point of a clean slab, with the search for lower states, in the DFT code (108 atoms): 69 s on one H100.", "r²SCAN+rVV10 states of a free atom in the DFT code (1 atoms): 323 s on 8 vCPUs (AMD EPYC).", "r²SCAN+rVV10 single points for the adatom's vibrations in the DFT code, 6 runs (109 atoms): 40 to 48 s each on one H100.", "PBEsol relaxation of a bulk metal in the DFT code (2 atoms): 9 s on 8 vCPUs (AMD EPYC).", "PBEsol relaxation of a clean slab, 2 runs (108 atoms): 11 to 28 s each on one H100.", "PBEsol single point of a clean slab, with the search for lower states, in the DFT code (108 atoms): 27 s on one H100.", "PBEsol states of a free atom in the DFT code (1 atoms): 16 s on 8 vCPUs (AMD EPYC).", "PBEsol points that settle a minimum, and its search for lower states, in the DFT code, 3 runs (109 atoms): 37 to 40 s each on one H100.", "PBEsol points that settle a saddle, and its search for lower states, in the DFT code, 3 runs (109 atoms): 46 to 74 s each on one H100.", "RPBE relaxation of a bulk metal in the DFT code (2 atoms): 9 s on 8 vCPUs (AMD EPYC).", "RPBE relaxation of a clean slab, 2 runs (108 atoms): 10 to 28 s each on one H100.", "RPBE single point of a clean slab, with the search for lower states, in the DFT code (108 atoms): 32 s on one H100.", "RPBE states of a free atom in the DFT code (1 atoms): 24 s on 8 vCPUs (AMD EPYC).", "RPBE points that settle a minimum, and its search for lower states, in the DFT code, 3 runs (109 atoms): 39 to 64 s each on one H100.", "RPBE points that settle a saddle, and its search for lower states, in the DFT code, 3 runs (109 atoms): 45 to 70 s each on one H100."]}